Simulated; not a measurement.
{"formula": "GeO2", "space_group": "P3_121", "property": "point defect", "of": {"defect": "interstitial Li"}, "method": {"name": "r²SCAN supercell at one k-point, searched from several starting structures in PBEsol, corrected for its size, and set against HSE06's band edges, with the energies of the states that are stable or nearly so from a larger supercell of 162 atoms", "program": "VASP 6.6.1, with our DFT code for the band edges and the permittivity, and pydefect 0.10.1 for the correction", "known_error": "This sort of defect wasn't checked systematically, but donors' levels deeper than 0.1 eV were 0.4 eV from measured ones on average, and anion vacancies' 0.6 eV; formation energies were 0.5 eV off for Schottky and Frenkel pairs, nearly all in halides, and a like calculation of neutral oxygen vacancies was 0.8 eV off; those tests had no larger supercell."}, "notes": ["Charges from +1 to −1 were calculated, in a supercell of 72 atoms whose images lie 10.0 Å apart. There, at one mean-value k-point, away from Γ, VASP relaxed 13 defect structures with PBEsol, and then, with r²SCAN, the best at each charge that the defect held. A relaxation stops, often at its first step in the second functional, once it is predicted to gain under 4 meV more in the first or 8 meV in the second, and that gain is counted. One that runs out of steps may have up to 50 meV left. The size correction (after Kumagai and Oba) uses a static permittivity of 5.9 to 6.0 by axis.", "The remaining notes are on the crystal's structure and ground state.", "A real form can lie above another if it is made at high pressure or temperature. DFT can also misrank two forms, as r²SCAN puts rutile above anatase, and hcp Co above bcc.", "The gap in r²SCAN is typically 20 to 30% too narrow, by our tests."], "caution": "Some of these results are doubtful; see the notes after them.", "structure": {"cell": {"a": 4.988, "c": 5.676}, "sites": [["Ge", "3a", 0.4511, 0, "1/3"], ["O", "6c", 0.093, 0.6969, 0.4233]], "relaxed_in": "r²SCAN", "starting_structure": "a measured one from the Crystallography Open Database"}, "values": {"host_band_gap_eV": 5.46, "stable_charges": [1, 0], "further_charges_may_be_stable": true, "transition_levels": [{"charges": "+1/0", "above_valence_band_eV": null, "below_conduction_band_eV": null}], "formation_energy_with_fermi_level_at_valence_band_top_eV": {"+1": -3.43, "0": null}, "formation_energy_with_fermi_level_in_mid_gap_eV": -0.7, "growth_for_these_energies": {"favours_the_defect": "most", "chemical_potentials_from_elements_at_0_K_eV": {"Li": -2.62}, "in_equilibrium_with": ["elemental Ge", "solid Li₂Ge₇O₁₅ from the Materials Project"]}, "unpaired_electrons": {"+1": 0, "0": 1}}, "ground_state": {"method": "r²SCAN", "program": "our DFT code", "energy_above_hull_meV_per_atom": 58, "magnetic_order": "none"}, "notes_on_the_results": {"notes": ["Aligned by the mean electrostatic potential, HSE06's valence-band top lies 0.86 eV below r²SCAN's, and its conduction-band bottom 0.37 eV above r²SCAN's, whose gap is 4.23 eV with the supercell's settings. Unless it is said below, a deep level stays put while those edges move, so its depth changes by that edge's shift.", "With r²SCAN, VASP also relaxed the states that are stable or nearly so in a larger supercell, of 162 atoms whose images lie 14.3 Å apart, and corrected them likewise. That changed their energies by 0.00 eV at +1 and +0.06 eV at 0 with the electron trapped. The results include those changes, while the structures, the relaxation that follows a capture and any other state's energy are the first cell's. Counting from the valence-band top, the first cell alone gave (+1/0) at 5.17 eV. Not all of that is settled.", "It isn't known whether the defect can turn negative.", "At a charge of +1, it has 4 O at 1.97 Å. At a charge of 0 the defect has the localised electron. 36% of its orbital is on one Ge, with 36% in all on two O nearby. The Ge's 4 bonds to O, of 1.75 to 1.79 Å, lengthen by between 0.07 and 0.17 Å. At one O, the angle between its two bonds closes from 127° to 105°.", "From its element at 0 K, whatever else that would form, it costs 2.62 eV less.", "The following capture's numbers are only for information, and aren't settled, since the energy of one of its two charges isn't. At a charge of 0 the defect can capture a hole from the valence-band top, which frees 5.22 eV. The atoms then move, by 4.7 amu^½ Å in mass-weighted distance, and give 1.81 eV to phonons, so the emission peaks at 3.41 eV. Of that relaxation, 0.29 eV is the correction for the cell's size, mostly for the ions' polarisation beyond it. The motion and its forces are only those within the cell. By the forces that set off that motion, the phonons' mean energy is 61 meV, and so the Huang–Rhys factor is 30. That makes the band 0.78 eV wide at half its height in the cold, and 0.86 eV at 300 K. The two states' parabolas cross 1.6 eV up, which is the classical barrier to capture without light. Any error in HSE06's gap passes into these energies.", "At a charge of 0 the electron is loosely trapped. In our tests such ones came out up to 1.1 eV deeper than in HSE06, so that charge's energy and levels aren't settled.", "These numbers aren't settled, and are only for information. With the Fermi level at the valence-band top, the formation energy came out at 1.79 eV at a charge of 0. A localised carrier's energy is from an orbital of the distorted cell without it, and moves with its band edge from r²SCAN to HSE06. Counted from the valence-band top, the runs put the level (+1/0) at 5.22 eV.", "O₂ is taken as no richer than at 1000 K and 1 bar, and all else is at 0 K. With the Fermi level less than 3.43 eV above the valence-band top its energy is below zero, so it would form until it had pushed the Fermi level back.", "Only the nearest neighbours are listed, so longer bonds may be left out. HSE06 often makes so wide a gap too narrow, by a few tenths of an eV or, in the widest, by over 2 eV, so levels may lie further from one edge or both than is given, and one just inside the true gap may be missed. The edges' error also passes into the formation energies of charged states, and of those with a shallow or localised carrier.", "The remaining notes are on the crystal's structure and ground state.", "The crystal lies 58 meV per atom above another structure of this formula, one from the Materials Project in space group P4_2/mnm."]}, "run_times": {"this_property": ["Our DFT code, r²SCAN single point (9 atoms, 100 k-points): 4 s on 4 vCPUs (AMD EPYC).", "Our DFT code, HSE06 single point with band energies (9 atoms, 4×4×4 k-mesh, bands at 3 k-points): 20 s on 16 vCPUs (AMD EPYC).", "Our DFT code, r²SCAN single point with band energies (9 atoms, 144 k-points, bands at 4 k-points): 5 s on 4 vCPUs (AMD EPYC).", "Our DFT code, r²SCAN DFPT Γ-point phonons, permittivity and Born charges with their ground state (9 atoms, 100 k-points, 100-point k-mesh for the density and further k-points of its own for the field's response): 9 s on 16 vCPUs (AMD EPYC).", "pydefect, finite-size charge corrections, 22 runs: 2 to 3 s each on 4 vCPUs (AMD EPYC), summing to 50 s.", "Its runs, timed or not, include those on the perfect crystal, and any on an element, but not those behind its hull of competing phases."]}}